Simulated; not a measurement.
{"formula": "InAs", "space_group": "F-43m", "property": "sound speeds, the Debye temperature, and rough estimates of the thermal conductivity", "method": {"name": "Christoffel's equation for sound, starting from the crystal as relaxed in BLYP", "program": "dft", "run_in": "BLYP", "by_quantity": ["Debye temperature, longitudinal speed of sound, transverse speed of sound: BLYP, from the elastic constants"], "in_general": "The elastic constants, from strained cells in the ground state's own method, give the speeds and the Debye temperature. Cahill's model gives the conductivity of a glass, and Slack's formula a rough one for the crystal, with no scattering calculated and the anharmonicity guessed from Poisson's ratio. In our test on 51 measured crystals, with r²SCAN's elastic constants, Slack's was typically off by a factor of 2.6, either way. The ground state's own program gives the stresses. Our own scripts fit the elastic constants to them, and apply the published formulas."}, "structure": {"cell": {"a": 6.315}, "sites": [["In", "4a", 0, 0, 0], ["As", "4c", 0.25, 0.25, 0.25]], "relaxed_in": "BLYP", "starting_structure": "a measured one from the Crystallography Open Database"}, "values": {"longitudinal_sound_speed_of_a_polycrystal_in_km/s": 3.77, "shear_sound_speed_of_a_polycrystal_in_km/s": 2.18, "Debye_mean_of_the_sound_speeds_in_km/s": 2.4, "highest_sound_speed_in_any_direction_in_km/s": 4.02, "lowest_sound_speed_in_any_direction_in_km/s": 1.8, "acoustic_impedance_of_a_polycrystal_in_MRayl": 18.9, "Debye_temperature_from_the_elastic_constants_in_K": 227, "least_lattice_thermal_conductivity_at_300_K_by_Cahill's_model_in_W/(m_K)": 0.44, "lattice_thermal_conductivity_at_300_K_by_Slack's_formula_in_W/(m_K)": null}, "notes_on_the_results": {"notes": ["Sound, from the elastic constants by the DFT code's BLYP: in a polycrystal 3.77 km/s lengthwise and 2.18 in shear, from a bulk modulus of 39.5 GPa, a shear modulus of 23.8 GPa and a density of 5.01 g/cm³. Its acoustic impedance is 18.9 MRayl.", "The three waves' speeds in km/s are 3.49, 2.49 and 2.49 along a. Over all directions they range from 1.80 to 4.02.", "Debye temperature: 227 K, from a mean speed of 2.40 km/s, which is over the single crystal's directions and weights the slowest waves most.", "Cahill's model gives 0.44 W/(m K) at 300 K for the conductivity that its lattice would have as a glass, which is roughly the least that it could have.", "In BLYP it is a metal, whose electrons carry and scatter heat, so Slack's estimate is left out."]}, "run_times": {"this_calculation": ["BLYP relaxation in a fixed cell for the elastic constants, 2 runs (2 atoms, 18×18×18 k-mesh, 3 steps): 15 to 20 s each on 16 vCPUs (Intel Xeon)."]}}